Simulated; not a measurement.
{"formula": "FeSe", "space_group": "P4/nmm", "property": "formation and cohesive energy", "units": {"formation energy": "eV per atom", "cohesive energy": "eV per atom"}, "notes": ["The measured volume is a single paper's, mostly at room temperature, and other papers' can differ from it by 1 or 2%.", "These energies are for 0 K, without zero-point motion, and without spin–orbit coupling unless their method names it.", "The starting structure is a measured one from the Crystallography Open Database, with 4 atoms in the primitive cell.", "Each ground state has the lowest of a few collinear magnetic orders, which needn't be the real crystal's.", "A method without structure_from relaxed the crystal itself. Its time sums all of its runs on this crystal, with any search of magnetic orders. A method with structure_from starts from that ground state, whose runs its time leaves out, and so does one with relaxed_again_from, which then relaxes the crystal by its own method. Runs on elements and free atoms, which many crystals share, are mostly left out too. Machines differ, so like runs' times can differ severalfold. K-points are counted before symmetry."], "notes_on_several_methods": [{"methods": ["BLYP", "revPBE", "RPBE", "vdW-DF2", "revTPSS"], "note": "The ground state's runs didn't search the filling of the open d or f shell, so a state of lower energy, perhaps with a gap, may have been missed."}], "caution": "Some of these results are doubtful; see the notes after them.", "calculated": {"GGAs": [{"method": "BLYP", "program": "our DFT code", "caution": "Some of these results are doubtful; see the notes after them.", "values": {"formation energy": -0.356}, "volume_above_measured_percent": 132.0, "magnetic_order": "antiferromagnetic", "vCPU_hours": 3.0, "longest_run": "Our DFT code, BLYP relaxation, unconverged (4 atoms, 490 k-points, spin-polarised, 30 steps): 1.9 min on 4 vCPUs (AMD EPYC)", "notes_on_the_results": {"notes": ["Its relaxation moved far from the starting structure, so its bonding may differ from the real crystal's."]}}, {"method": "revPBE", "program": "our DFT code", "caution": "Some of these results are doubtful; see the notes after them.", "values": {"formation energy": -0.312}, "volume_above_measured_percent": 54.6, "magnetic_order": "antiferromagnetic", "vCPU_hours": 3.4, "longest_run": "Our DFT code, revPBE relaxation (16 atoms, 108 k-points, spin-polarised, 18 steps): 92 s on 16 vCPUs (AMD EPYC)", "notes_on_the_results": {"notes": ["Its relaxed structure has space group Fmmm, to within 0.1 Å."]}}, {"method": "RPBE", "program": "our DFT code", "caution": "Some of these results are doubtful; see the notes after them.", "values": {"formation energy": -0.309}, "volume_above_measured_percent": 42.4, "magnetic_order": "antiferromagnetic", "vCPU_hours": 2.0, "longest_run": "Our DFT code, RPBE relaxation (16 atoms, 108 k-points, spin-polarised, 19 steps): 99 s on 16 vCPUs (AMD EPYC)", "notes_on_the_results": {"notes": ["Its relaxed structure has space group C2/m."]}}], "GGAs with dispersion forces": [{"method": "BEEF-vdW", "program": "VASP 6.6.1", "values": {"formation energy": -0.281}, "volume_above_measured_percent": 15.0, "magnetic_order": "antiferromagnetic", "notes_on_the_results": {"notes": ["Its relaxed structure has space group P-1."]}}, {"method": "vdW-DF2", "program": "VASP 6.6.1", "values": {"formation energy": -0.282}, "volume_above_measured_percent": 13.8, "magnetic_order": "antiferromagnetic"}], "meta-GGAs": [{"method": "LAK", "program": "VASP 6.6.1", "values": {"formation energy": -0.406}, "volume_above_measured_percent": 19.7, "magnetic_order": "antiferromagnetic, undecided"}, {"method": "MS2", "program": "VASP 6.6.1", "values": {"formation energy": -0.296}, "volume_above_measured_percent": 9.5, "magnetic_order": "antiferromagnetic"}, {"method": "revTPSS", "program": "VASP 6.6.1", "notes": ["In our tests this functional took one or more elements, which it isn't run on, to energies that seem too low by over 0.1 eV per atom. A compound could do the same."], "values": {"formation energy": -0.245}, "volume_above_measured_percent": -1.8, "magnetic_order": "antiferromagnetic"}, {"method": "r²SCAN", "program": "our DFT code", "values": {"formation energy": -0.411, "cohesive energy": 4.01}, "volume_above_measured_percent": 13.5, "magnetic_order": "antiferromagnetic", "vCPU_hours": 3.6, "longest_run": "Our DFT code, r²SCAN relaxation (8 atoms, 600 k-points, spin-polarised, 6 steps): 72 s on 16 vCPUs (Intel Xeon)"}, {"method": "r²SCAN", "program": "VASP 6.6.1", "values": {"formation energy": -0.412, "cohesive energy": 4.01}, "volume_above_measured_percent": 13.4, "magnetic_order": "antiferromagnetic"}, {"method": "r²SCAN+D3", "program": "our DFT code", "values": {"formation energy": -0.39}, "volume_above_measured_percent": 7.2, "magnetic_order": "antiferromagnetic", "vCPU_hours": 3.3, "longest_run": "Our DFT code, r²SCAN+D3 relaxation (4 atoms, 490 k-points, spin-polarised, 12 steps): 57 s on 4 vCPUs (Intel Xeon)"}, {"method": "r²SCAN+D4", "program": "our DFT code", "values": {"formation energy": -0.399}, "volume_above_measured_percent": 8.6, "magnetic_order": "antiferromagnetic, undecided", "vCPU_hours": 4.0, "longest_run": "Our DFT code, r²SCAN+D4 relaxation (16 atoms, 135 k-points, spin-polarised, 10 steps): 91 s on 16 vCPUs (Intel Xeon)"}, {"method": "r²SCAN+rVV10", "program": "our DFT code", "values": {"formation energy": -0.382, "cohesive energy": 4.2}, "volume_above_measured_percent": 6.8, "magnetic_order": "antiferromagnetic", "vCPU_hours": 3.6, "longest_run": "Our DFT code, r²SCAN+rVV10 relaxation (16 atoms, 128 k-points, spin-polarised, 9 steps): 70 s on 16 vCPUs (Intel Xeon)"}], "hybrid functionals": [{"method": "B3LYP", "program": "our DFT code", "caution": "Some of these results are doubtful; see the notes after them.", "values": {"formation energy": -0.604}, "volume_above_measured_percent": 116.6, "magnetic_order": "antiferromagnetic", "vCPU_hours": 9.6, "longest_run": "Our DFT code, B3LYP relaxation (4 atoms, 128 k-points, spin-polarised, 25 steps): 9.9 min on 16 vCPUs (Intel Xeon)"}, {"method": "HSE06+D3", "program": "our DFT code", "caution": "Some of these results are doubtful; see the notes after them.", "values": {"formation energy": -0.645}, "volume_above_measured_percent": 4.2, "magnetic_order": "antiferromagnetic", "vCPU_hours": 15, "longest_run": "Our DFT code, HSE06+D3 relaxation (8 atoms, 4×4×4 k-mesh, spin-polarised, 11 steps): 25 min on 16 vCPUs (Intel Xeon)", "notes_on_the_results": {"notes": ["Its relaxation moved far from the starting structure, so its bonding may differ from the real crystal's.", "D3's coefficients change steeply with this crystal's size, which may have given it a false cell, energy, modulus or magnetic order."]}}, {"method": "HSEsol", "program": "our DFT code", "values": {"formation energy": -0.526}, "volume_above_measured_percent": 11.6, "magnetic_order": "antiferromagnetic", "vCPU_hours": 8.5, "longest_run": "Our DFT code, HSEsol relaxation (4 atoms, 128 k-points, spin-polarised, 8 steps): 4.9 min on 16 vCPUs (Intel Xeon)"}, {"method": "PBE0", "program": "our DFT code", "caution": "Some of these results are doubtful; see the notes after them.", "values": {"formation energy": -0.586}, "volume_above_measured_percent": 26.7, "magnetic_order": "antiferromagnetic", "vCPU_hours": 6.1, "longest_run": "Our DFT code, PBE0 relaxation (8 atoms, 64 k-points, spin-polarised, 9 steps): 2.7 min on 16 vCPUs (AMD EPYC)"}, {"method": "r²SCAN0", "program": "our DFT code", "values": {"formation energy": -0.681}, "volume_above_measured_percent": 18.6, "magnetic_order": "antiferromagnetic", "vCPU_hours": 5.7, "longest_run": "Our DFT code, r²SCAN0 relaxation (8 atoms, 64 k-points, spin-polarised, 8 steps): 1.8 min on 16 vCPUs (AMD EPYC)"}, {"method": "r²SCANh", "program": "our DFT code", "values": {"formation energy": -0.518}, "volume_above_measured_percent": 16.2, "magnetic_order": "antiferromagnetic", "vCPU_hours": 6.2, "longest_run": "Our DFT code, r²SCANh relaxation (4 atoms, 128 k-points, spin-polarised, 7 steps): 3.4 min on 16 vCPUs (AMD EPYC)"}]}, "without_a_value": [{"methods": ["SCAN in VASP"], "why": "Our set-up doesn't run it."}, {"methods": ["PBE+U in our DFT code"], "why": "It ran, and gave no value of this that we count."}], "notes_on_the_results": {"notes_on_several_methods": [{"methods": ["BLYP", "revPBE", "RPBE", "B3LYP", "PBE0"], "note": "Its layers, chains or molecules are all but unbound in this functional, so its volume probably depends on where the relaxation stopped."}, {"methods": ["LAK", "B3LYP", "HSEsol", "PBE0", "r²SCAN0", "r²SCANh"], "note": "Its relaxed structure has space group Cmme."}]}}